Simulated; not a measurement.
{"formula": "IrVI6", "space_group": "P-31m", "property": "electric field gradients and quadrupole couplings", "method": {"name": "r²SCAN+U+rVV10 (U = 1 eV on V)", "program": "dft", "known_error": "These runs use the DFT code's usual PAW data, as the ground state did."}, "notes": ["The gradients are for atoms at rest. Vzz is the tensor's principal value of largest size. A coupling is the size of eQVzz/h, for the isotope's tabulated quadrupole moment Q (Stone, IAEA, INDC(NDS)-0833, 2021).", "Spin–orbit coupling is left out, which can move the gradients at and beside Ir and I. In our tests it moved some heavy elements' by next to nothing, and Bi's in Bi₂Se₃ by over half.", "The gradients are those of the magnetic state, whose order, uneven filling of the orbitals or slight distortion can give a site a gradient or an asymmetry that the structure's symmetry forbids. Where it makes a site's atoms differ, the largest is given. An NQR line leaves out the hyperfine field of that order, which would split it.", "The remaining notes are on the crystal's structure and ground state.", "In our tests on five chlorides and bromides, the gap in r²SCAN with a U was up to 1.5 eV too narrow.", "r²SCAN+U+rVV10 can choose the wrong magnetic order, or give one to a crystal that really has none."], "caution": "Some of these results are doubtful; see the notes after them.", "structure": {"cell": {"a": 7.057, "c": 6.407}, "sites": [["Ir", "1a", 0, 0, 0], ["V", "1b", 0, 0, 0.5], ["I", "6k", 0.3119, 0, 0.2408]], "relaxed_in": "r²SCAN+U+rVV10 (U = 1 eV on V)", "starting_structure": "a calculated one, made by putting other elements into a structure from the Materials Project or the Crystallography Open Database and relaxing it with the learned potential PET-OMat"}, "values": {"sites": {"Ir": {"Vzz_1e21_V_per_m2": 5.28, "asymmetry": 0.01, "Vzz_axis": "along c", "isotope": "191Ir", "quadrupole_coupling_size_MHz": 104, "highest_NQR_line_MHz": 52.1}, "V": {"Vzz_1e21_V_per_m2": 6.06, "asymmetry": 0.01, "isotope": "51V", "quadrupole_coupling_size_MHz": 7.62, "highest_NQR_line_MHz": 1.63}, "I": {"Vzz_1e21_V_per_m2": 57.3, "asymmetry": 0.96, "isotope": "127I", "quadrupole_coupling_size_MHz": 954, "highest_NQR_line_MHz": 254}}}, "ground_state": {"method": "r²SCAN+U+rVV10", "program": "dft", "energy_above_hull_meV_per_atom": 34, "magnetic_order": "antiferromagnetic", "kind_of_order_is_decided_in_this_method": false}, "notes_on_the_results": {"notes": ["By Löwdin's projections in the DFT code, Ir's d orbitals hold 8.00 electrons, and dxy + dx²−y² − (dxz + dyz)/2 − dz² is +0.04, with z along the axis of Vzz. These counts move charge from anions to cations, so they compare only between sites with like neighbours, and to about 0.03 electron. A positive imbalance makes Vzz more positive, but uneven p orbitals, which aren't counted, often outweigh it.", "The gradient at Ir is less sure than the known error says.", "Where the asymmetry is near 1, Vzz's sign and axis say little.", "The remaining notes are on the crystal's structure and ground state.", "The magnetic order is undecided, since the lowest states are too close to rank with confidence.", "The gap depends on the order: in r²SCAN+U+rVV10 and on the same k-points, another state, with a net moment of 2.0 μB per formula unit, has a gap that is 0.10 eV narrower.", "The electrons with a U may settle in several states, and this is the lowest that a search found in this cell."]}, "run_times": {"this_property": ["r²SCAN+U+rVV10 single point with electric field gradients (16 atoms, 96 k-points, spin-polarised): 92 s on 16 vCPUs (Intel Xeon).", "r²SCAN+U+rVV10 single point (16 atoms, 96 k-points, spin-polarised): 1.9 min on 16 vCPUs (Intel Xeon).", "Together these used 55 vCPU-minutes."]}}